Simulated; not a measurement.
{"formula": "ZrIrPtZn", "space_group": "I-4m2", "property": "electric field gradients and quadrupole couplings", "method": {"name": "r²SCAN", "program": "dft", "known_error": "These runs use's own PAW data, which differ from the ground state's."}, "notes": ["The gradients are for atoms at rest. Vzz is the tensor's principal value of largest size. A coupling is the size of eQVzz/h, for the isotope's tabulated quadrupole moment Q (Stone, IAEA, INDC(NDS)-0833, 2021).", "Spin–orbit coupling is left out, which can move the gradients at and beside Ir and Pt. In our tests it moved some heavy elements' by next to nothing, and Bi's in Bi₂Se₃ by over half.", "We haven't compared a gradient at Pt with measurement, so the known error doesn't cover it."], "caution": "Some of these results are doubtful; see the notes after them.", "structure": {"cell": {"a": 4.143, "c": 7.408}, "sites": [["Zr", "2a", 0, 0, 0], ["Ir", "2c", 0, 0.5, 0.25], ["Pt", "2d", 0, 0.5, 0.75], ["Zn", "2b", 0, 0, 0.5]], "relaxed_in": "r²SCAN", "starting_structure": "a calculated one from the Alexandria database"}, "values": {"sites": {"Zr": {"Vzz_1e21_V_per_m2": -2.52, "asymmetry": 0.0, "isotope": "91Zr", "quadrupole_coupling_size_MHz": 10.7, "highest_NQR_line_MHz": 3.22}, "Ir": {"Vzz_1e21_V_per_m2": 7.49, "asymmetry": 0.0, "Vzz_axis": "along c", "isotope": "191Ir", "quadrupole_coupling_size_MHz": 148, "highest_NQR_line_MHz": 73.9}, "Pt": {"Vzz_1e21_V_per_m2": 12.5, "asymmetry": 0.0}, "Zn": {"Vzz_1e21_V_per_m2": -0.83, "asymmetry": 0.0, "isotope": "67Zn", "quadrupole_coupling_size_MHz": 2.46, "highest_NQR_line_MHz": 0.738}}}, "ground_state": {"method": "r²SCAN", "program": "dft", "energy_above_hull_meV_per_atom": 0, "magnetic_order": "none"}, "notes_on_the_results": {"notes": ["By Löwdin's projections in the DFT code, Ir's d orbitals hold 8.19 electrons, and dxy + dx²−y² − (dxz + dyz)/2 − dz² is −0.06, with z along the axis of Vzz. These counts move charge from anions to cations, so they compare only between sites with like neighbours, and to about 0.03 electron. A positive imbalance makes Vzz more positive, but uneven p orbitals, which aren't counted, often outweigh it.", "The gradient at Pt is what is left of large parts that cancel.", "The gradient at Ir is less sure than the known error says.", "At Zr, Pt and Zn, a coarser mesh of k-points may change the gradient by up to a quarter, or by 0.04 × 10²¹ V/m² where it is small."]}, "run_times": {"this_property": ["r²SCAN single point with electric field gradients (4 atoms, 16,000 k-points): 2.8 min on 4 vCPUs (Intel Xeon).", "r²SCAN single point with electric field gradients on a coarser k-mesh as a check (4 atoms, 6,400 k-points): 33 s on 4 vCPUs (AMD EPYC).", "r²SCAN single point (4 atoms, 3,456 k-points): 34 s on 4 vCPUs (AMD EPYC).", "Together these used 16 vCPU-minutes."]}}